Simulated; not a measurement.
{"material": "amorphous Hf₂Si₂O₅N₂", "defect": "Ru in place of Hf", "method": "These results are calculated by density functional theory, in the hybrid HSE06 unless a key names another functional. The film is modelled by 6 periodic cells, with no surface, which were chosen from 12 for a low energy, a wide gap and few dangling bonds. First the learned potential PET-MAD-S 1.6 quenched them from the melt at about 70 K/ps, with springs to keep hot anions from pairing. r²SCAN then aged each by keeping whichever of over 100 local disturbances lowered it, and r²SCAN+rVV10 relaxed it to zero stress. Plain r²SCAN then relaxed its atoms once more. Each site is a random Hf atom of a cell. The film only relaxes about the defect, and isn't melted or annealed with it, so an impurity that was there during growth may be bonded otherwise. Our plane-wave PAW DFT code relaxed each charge at fixed volume and spin, first in r²SCAN (500 eV) from distorted starts and from the neighbouring charges' structures, and then in HSE06 (450 eV) from the best of those, and at some sites also from the bond that two holes make in the cell with nothing added, at Γ. Spin–orbit coupling and zero-point motion are left out. Charged cells have Kumagai and Oba's correction, and vertical levels that of Gake et al., both in our own code, with the film's dielectric constants from perturbation theory in r²SCAN, at Γ in one to three of its cells. A carrier that is trapped away from the defect gets a point charge of its own, even in a neutral cell. Where such a neutral has one pair and no spin, the defect's point charge is shifted by the dipole of the ions' moves. With a distant carrier the correction is rough, and can be off by more than the error stated below.", "known_error": "In our tests, mostly on vacancies, H and main-group guests in oxides and nitrides, a site's thermodynamic level in HSE06 moved by 0.05 eV in VASP at the same structures (root mean square), by 0.2 in a cell four times as large, and by 0.2 with 60% more starts, which moved a mean of six sites by 0.1. Most hardly moved, and a few by 1 eV or more. Those starts moved HSE06's vertical levels by 0.4 eV, and formation energies in both HSE06 and r²SCAN by 0.2, apart from two sites in Si₃N₄. Where we compared them, HSE06's gaps of such cells lay from about 1.5 eV under measured ones (SiO₂ and AlN) to about 1 over (Nb₂O₅), so whether a level near an edge is in a real film's gap isn't settled.", "check_against_measurements": "We found no measured level of an identified defect in an amorphous nitride. In HSE06, eleven vertical levels in amorphous oxides were 0.9 eV from measured absorption, photoemission and detrapping energies (root mean square), which misses our bar of 0.6, though an absorption also has the attraction that these leave out. The error in a change was 1.2 eV, against 2.1 for predicting none. HSE06's thermodynamic levels in two silicate glasses failed against redox potentials in melts: under 80% of pairs were in order, and changes were worse than predicting none. A melt compensates each charge and these cells don't, and the errors follow the defect's charge, by about 1 eV for each unit.", "definitions": "A level is the Fermi level at which two relaxed charges are equal in energy, whatever barrier lies between them. A vertical level keeps the atoms of its first charge, and has no attraction between electron and hole. Each method's edges are its own highest filled and lowest empty levels of the same cell with nothing added. They can be tail states, and they and the film's own traps can lie on the miscoordinated atoms that a fast quench leaves. U is the level at which a charge gains an electron less that at which it loses one. It is given only at sites where every carrier is on or beside the defect, and the spin on the Ru changes in both steps with no bond between anions made or broken, so its mean needn't be the difference of the mean levels. A carrier counts as spread if under about half of it lies in a sphere of 15 atoms' volume. So small a cell can't hold a shallow, hydrogen-like state. A state with no unpaired electron is spin-restricted. Each method has its own state of each charge, which is the lowest that it found before any correction, except that one with a spread carrier has to be 0.7 eV lower to count, and one with a carrier trapped elsewhere 0.5 eV. Charges that weren't tried can be lower, as the film itself can trap further carriers. A bond is any contact within 0.45 Å of the covalent radii's sum that no third atom bridges at over 80°. But two cations, or two anions, that have two N or O neighbours in common count as bonded only if they share a filled orbital near the gap. Formation energies have the Fermi level at the method's own valence edge, and exchange atoms with hcp Ru and hcp Hf. They leave out what the glass itself gained, where undoing the defect shows a gain. If the Ru held all the change, its formal valence would be the charge plus 4.", "charges_tried": ["+2", "+1", "0", "−1", "−2"], "sites": 6, "levels": [{"charges": "+2/+1", "above_valence_edge_in_hse06_ev": {"mean": 0.74, "standard_deviation": 0.41, "sites": 6}, "below_conduction_edge_in_hse06_ev": {"mean": 3.64, "standard_deviation": 0.37, "sites": 6}, "above_valence_edge_by_site_in_hse06_ev": [0.84, 0.99, 0.28, 0.25, 1.29, 0.81], "above_valence_edge_where_all_carriers_are_on_or_beside_the_defect_in_hse06_ev": {"mean": 0.28, "sites": 1}, "above_valence_edge_in_r2scan_ev": null, "notes_on_hse06": ["At 4 of the 6 sites a carrier lies mainly on the film's atoms beyond the defect's first neighbours at charge +2, in a trap that the film has anyway or that the defect made.", "At 1 of the 6 sites a carrier lies mainly on the film's atoms beyond the defect's first neighbours at charge +2 and +1, in a trap that the film has anyway or that the defect made."]}, {"charges": "+1/0", "above_valence_edge_in_hse06_ev": {"mean": 0.8, "standard_deviation": 0.27, "sites": 6}, "below_conduction_edge_in_hse06_ev": {"mean": 3.59, "standard_deviation": 0.33, "sites": 6}, "above_valence_edge_by_site_in_hse06_ev": [0.5, 0.45, 1.12, 0.91, 1.0, 0.8], "above_valence_edge_where_all_carriers_are_on_or_beside_the_defect_in_hse06_ev": {"mean": 0.77, "standard_deviation": 0.3, "sites": 5}, "above_valence_edge_in_r2scan_ev": {"mean": 0.34, "standard_deviation": 0.3, "sites": 6}, "notes_on_hse06": ["At 1 of the 6 sites a carrier lies mainly on the film's atoms beyond the defect's first neighbours at charge +1, in a trap that the film has anyway or that the defect made."]}, {"charges": "0/−1", "above_valence_edge_in_hse06_ev": {"mean": 1.85, "standard_deviation": 0.23, "sites": 6}, "below_conduction_edge_in_hse06_ev": {"mean": 2.53, "standard_deviation": 0.34, "sites": 6}, "above_valence_edge_by_site_in_hse06_ev": [1.5, 1.64, 2.07, 2.01, 1.94, 1.95], "above_valence_edge_in_r2scan_ev": {"mean": 1.41, "standard_deviation": 0.18, "sites": 6}}, {"charges": "−1/−2", "above_valence_edge_in_hse06_ev": {"mean": 2.99, "standard_deviation": 0.18, "sites": 6}, "below_conduction_edge_in_hse06_ev": {"mean": 1.39, "standard_deviation": 0.26, "sites": 6}, "above_valence_edge_by_site_in_hse06_ev": [2.86, 2.81, 3.15, 2.83, 3.1, 3.2], "above_valence_edge_in_r2scan_ev": {"mean": 2.41, "standard_deviation": 0.2, "sites": 6}}, {"charges": "+2/0", "above_valence_edge_in_hse06_ev": {"mean": 0.77, "standard_deviation": 0.2, "sites": 6}, "below_conduction_edge_in_hse06_ev": {"mean": 3.62, "standard_deviation": 0.2, "sites": 6}, "above_valence_edge_by_site_in_hse06_ev": [0.67, 0.72, 0.7, 0.58, 1.14, 0.81], "above_valence_edge_where_all_carriers_are_on_or_beside_the_defect_in_hse06_ev": {"mean": 0.7, "sites": 1}, "above_valence_edge_in_r2scan_ev": null, "notes_on_hse06": ["At 5 of the 6 sites a carrier lies mainly on the film's atoms beyond the defect's first neighbours at charge +2, in a trap that the film has anyway or that the defect made."]}], "vertical_levels": [{"from_charge": "+2", "to_charge": "+1", "above_valence_edge_in_hse06_ev": {"mean": 1.26, "sites": 1}, "below_conduction_edge_in_hse06_ev": {"mean": 3.04, "sites": 1}, "above_valence_edge_by_site_in_hse06_ev": [null, null, 1.26, null, null, null], "notes_on_hse06": ["At 5 of the 6 sites there is no value, as a carrier lay away from the defect, the orbital nearest the gap wasn't the defect's, the changed state wasn't found on it, or a calculation failed. Any mean leaves such sites out."]}, {"from_charge": "+1", "to_charge": "0", "above_valence_edge_in_hse06_ev": {"mean": 1.71, "standard_deviation": 0.3, "sites": 5}, "below_conduction_edge_in_hse06_ev": {"mean": 2.69, "standard_deviation": 0.34, "sites": 5}, "above_valence_edge_by_site_in_hse06_ev": [1.47, 1.44, 2.1, null, 1.96, 1.61], "notes_on_hse06": ["At 1 of the 6 sites there is no value, as a carrier lay away from the defect, the orbital nearest the gap wasn't the defect's, the changed state wasn't found on it, or a calculation failed. Any mean leaves such sites out."]}, {"from_charge": "0", "to_charge": "+1", "above_valence_edge_in_hse06_ev": {"mean": 0.13, "standard_deviation": 0.16, "sites": 3}, "below_conduction_edge_in_hse06_ev": {"mean": 4.27, "standard_deviation": 0.28, "sites": 3}, "above_valence_edge_by_site_in_hse06_ev": [null, null, 0.31, null, 0.06, 0.01], "notes_on_hse06": ["At 3 of the 6 sites there is no value, as a carrier lay away from the defect, the orbital nearest the gap wasn't the defect's, the changed state wasn't found on it, or a calculation failed. Any mean leaves such sites out."]}, {"from_charge": "0", "to_charge": "−1", "above_valence_edge_in_hse06_ev": {"mean": 2.78, "standard_deviation": 0.41, "sites": 6}, "below_conduction_edge_in_hse06_ev": {"mean": 1.61, "standard_deviation": 0.5, "sites": 6}, "above_valence_edge_by_site_in_hse06_ev": [2.33, 2.48, 2.93, 3.5, 2.73, 2.69]}, {"from_charge": "−1", "to_charge": "0", "above_valence_edge_in_hse06_ev": {"mean": 0.91, "standard_deviation": 0.31, "sites": 6}, "below_conduction_edge_in_hse06_ev": {"mean": 3.47, "standard_deviation": 0.34, "sites": 6}, "above_valence_edge_by_site_in_hse06_ev": [0.71, 0.53, 1.23, 0.67, 1.13, 1.21]}, {"from_charge": "−1", "to_charge": "−2", "above_valence_edge_in_hse06_ev": {"mean": 4.0, "standard_deviation": 0.21, "sites": 6}, "below_conduction_edge_in_hse06_ev": {"mean": 0.38, "standard_deviation": 0.21, "sites": 6}, "above_valence_edge_by_site_in_hse06_ev": [4.12, 3.67, 3.96, 4.29, 4.03, 3.95]}, {"from_charge": "−2", "to_charge": "−1", "above_valence_edge_in_hse06_ev": {"mean": 1.89, "standard_deviation": 0.5, "sites": 6}, "below_conduction_edge_in_hse06_ev": {"mean": 2.49, "standard_deviation": 0.61, "sites": 6}, "above_valence_edge_by_site_in_hse06_ev": [1.01, 1.75, 2.32, 1.82, 2.1, 2.36]}], "u_by_charge_in_hse06_ev": {"+1": {"mean": 0.84, "sites": 1}, "0": {"mean": 1.05, "standard_deviation": 0.12, "sites": 5}, "−1": {"mean": 1.14, "standard_deviation": 0.18, "sites": 6}}, "states_in_hse06": [{"charge": "+2", "sites_by_where_its_carriers_lie": {"some trapped elsewhere in the film": 5, "on or beside the defect": 1}, "sites_where_it_is_the_lowest_of_the_charges_tried_somewhere_in_the_gap": 6, "sites_by_unpaired_electrons": {"2": 5, "4": 1}, "sites_by_element_with_most_spin": {"Ru": 5, "N": 1}, "sites_with_a_new_bond_between_anions": {"N–N": 3, "N–O": 1}, "the_guests_spin_and_bonds_are_of": "the 1 of these sites with no carrier elsewhere", "spin_on_the_added_Ru_where_the_state_has_unpaired_electrons": {"mean": 1.17, "sites": 1}, "bonds_of_the_added_Ru": {"N": {"mean_number": 3.0, "mean_length_angstrom": 1.94}, "O": {"mean_number": 3.0, "mean_length_angstrom": 2.11}}, "formation_energy_in_r2scan_ev": null}, {"charge": "+1", "sites_by_where_its_carriers_lie": {"on or beside the defect": 5, "some trapped elsewhere in the film": 1}, "sites_where_it_is_the_lowest_of_the_charges_tried_somewhere_in_the_gap": 2, "sites_by_unpaired_electrons": {"1": 4, "3": 2}, "sites_by_element_with_most_spin": {"Ru": 5, "N": 1}, "the_guests_spin_and_bonds_are_of": "the 5 of these sites with no carrier elsewhere", "spin_on_the_added_Ru_where_the_state_has_unpaired_electrons": {"mean": 1.21, "standard_deviation": 0.67, "sites": 5}, "bonds_of_the_added_Ru": {"O": {"mean_number": 3.6, "mean_length_angstrom": 2.0}, "N": {"mean_number": 2.0, "mean_length_angstrom": 1.97}}, "formation_energy_in_r2scan_ev": {"mean": 7.53, "standard_deviation": 0.92, "sites": 6}}, {"charge": "0", "sites_by_where_its_carriers_lie": {"on or beside the defect": 6}, "sites_where_it_is_the_lowest_of_the_charges_tried_somewhere_in_the_gap": 6, "sites_by_unpaired_electrons": {"2": 4, "4": 1, "0": 1}, "sites_by_element_with_most_spin": {"Ru": 5}, "spin_on_the_added_Ru_where_the_state_has_unpaired_electrons": {"mean": 1.69, "standard_deviation": 0.7, "sites": 5}, "bonds_of_the_added_Ru": {"O": {"mean_number": 3.7, "mean_length_angstrom": 2.03}, "N": {"mean_number": 1.8, "mean_length_angstrom": 2.01}}, "formation_energy_in_r2scan_ev": {"mean": 7.87, "standard_deviation": 0.7, "sites": 6}}, {"charge": "−1", "sites_by_where_its_carriers_lie": {"on or beside the defect": 6}, "sites_where_it_is_the_lowest_of_the_charges_tried_somewhere_in_the_gap": 6, "sites_by_unpaired_electrons": {"1": 4, "3": 2}, "sites_by_element_with_most_spin": {"Ru": 6}, "spin_on_the_added_Ru_where_the_state_has_unpaired_electrons": {"mean": 1.3, "standard_deviation": 0.82, "sites": 6}, "bonds_of_the_added_Ru": {"O": {"mean_number": 3.7, "mean_length_angstrom": 2.1}, "N": {"mean_number": 1.8, "mean_length_angstrom": 2.07}}, "formation_energy_in_r2scan_ev": {"mean": 9.28, "standard_deviation": 0.57, "sites": 6}}, {"charge": "−2", "sites_by_where_its_carriers_lie": {"on or beside the defect": 6}, "sites_where_it_is_the_lowest_of_the_charges_tried_somewhere_in_the_gap": 6, "sites_by_unpaired_electrons": {"2": 3, "0": 2, "4": 1}, "sites_by_element_with_most_spin": {"Ru": 4}, "spin_on_the_added_Ru_where_the_state_has_unpaired_electrons": {"mean": 2.09, "standard_deviation": 0.79, "sites": 4}, "bonds_of_the_added_Ru": {"O": {"mean_number": 3.5, "mean_length_angstrom": 2.2}, "N": {"mean_number": 1.8, "mean_length_angstrom": 2.13}}, "formation_energy_in_r2scan_ev": {"mean": 11.69, "standard_deviation": 0.44, "sites": 6}}], "film": {"cells": 6, "atoms_in_a_cell": {"Hf": 20, "N": 20, "O": 50, "Si": 20}, "atoms_of_all_its_cells_by_number_of_bonds_in_r2scan": {"Hf": {"4": 2, "5": 24, "6": 61, "7": 29, "8": 3, "9": 1}, "N": {"3": 69, "4": 50, "5": 1}, "O": {"2": 114, "3": 172, "4": 14}, "Si": {"4": 116, "5": 4}}, "density_in_r2scan_rvv10_g_per_cm3": 6.23, "static_dielectric_constant_in_r2scan": 11.96, "electronic_dielectric_constant_in_r2scan": 3.82, "gap_in_hse06_ev": 4.39, "gap_in_r2scan_ev": 3.43, "cells_found_to_trap_one_hole_stably_with_nothing_added_in_hse06": "6 of 6", "level_of_that_hole_above_valence_edge_in_hse06_ev": {"mean": 0.72, "standard_deviation": 0.17, "sites": 6}, "cells_found_to_trap_one_electron_stably_with_nothing_added_in_hse06": "6 of 6", "level_of_that_electron_above_valence_edge_in_hse06_ev": {"mean": 3.81, "standard_deviation": 0.25, "sites": 6}}, "run_times": ["a batch of r²SCAN relaxations in our DFT code, 132 runs (110 atoms): 11 to 1,331 s each on 16 vCPUs (AMD EPYC, Intel Xeon).", "a batch of HSE06 relaxations in our DFT code, 46 runs (110 atoms): 49 to 1,051 s each on 16 vCPUs (AMD EPYC).", "a batch of HSE06 single points in our DFT code, 6 runs (110 atoms): 346 to 824 s each on 16 vCPUs (AMD EPYC).", "a further HSE06 relaxation in our DFT code, 7 runs (110 atoms): 241 to 651 s each on 16 vCPUs (Intel Xeon).", "a further HSE06 relaxation in our DFT code, 3 runs (110 atoms): 371 to 710 s each on 8 vCPUs (Intel Xeon).", "a further r²SCAN relaxation in our DFT code, 4 runs (110 atoms): 49 to 181 s each on 16 vCPUs (Intel Xeon)."]}